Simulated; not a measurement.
{"formula": "SnB4S7", "space_group": "Pmn2_1", "property": "infrared spectrum", "method": {"name": "r²SCAN, from the harmonic vibrations at Γ and the Born charges", "program": "dft", "known_error": "In our tests of r²SCAN on 200 measured infrared and Raman lines of 41 crystals, half of the frequencies were within 1.6% and nine in ten within 7%, soft ones worst, but no intensity was compared with a measurement."}, "notes": ["By symmetry, the optical modes are 17A2, seen in Raman spectra alone; and 18A1 + 16B1 + 18B2, seen in both Raman and infrared spectra.", "Only a few kinds of bond are examined in naming a mode's motion, so it may also stretch others.", "The lines are at their harmonic, transverse frequencies. Stability away from Γ wasn't calculated. Intensities are areas, averaged over directions and for a mole of the formula as it's written. A relative one has the largest as 100, and is null where symmetry forbids the line. Brackets give the direction of the field that is absorbed. Only the main shares of the kinetic energy are given.", "The values leave out spin–orbit coupling.", "The remaining notes are on the crystal's structure and ground state.", "The gap in r²SCAN is typically 20 to 30% too narrow, by our tests."], "structure": {"cell": {"a": 13.354, "b": 5.501, "c": 5.324}, "sites": [["Sn", "2a", 0, 0.1231, 0], ["B", "4b", 0.1255, 0.6624, 0.2742], ["B", "4b", 0.2485, 0.1706, 0.2949], ["S", "2a", 0, 0.8109, 0.3895], ["S", "4b", 0.1277, 0.3321, 0.3823], ["S", "4b", 0.128, 0.7092, 0.9178], ["S", "4b", 0.2388, 0.8371, 0.4182]], "relaxed_in": "r²SCAN", "starting_structure": "a calculated one from the Alexandria database"}, "values": {"infrared_active_lines": 52, "strongest_line_cm-1": 739, "its_intensity_km_per_mol": 1231, "total_intensity_km_per_mol": 5162, "highest_polar_longitudinal_frequency_cm-1": 773, "lines": [{"frequency_cm-1": 59, "symmetry": "A1 (∥ c)", "relative_intensity": 3, "raman_active": true, "kinetic_energy": "Sn 86%"}, {"frequency_cm-1": 60, "symmetry": "B2 (∥ b)", "relative_intensity": 3, "raman_active": true, "kinetic_energy": "Sn 91%"}, {"frequency_cm-1": 78, "symmetry": "A2", "relative_intensity": null, "raman_active": true, "kinetic_energy": "S 56%, Sn 32%"}, {"frequency_cm-1": 91, "symmetry": "B1 (∥ a)", "relative_intensity": 7, "raman_active": true, "kinetic_energy": "S 46%, Sn 45%"}, {"frequency_cm-1": 99, "symmetry": "A1 (∥ c)", "relative_intensity": 2, "raman_active": true, "kinetic_energy": "Sn 67%, S 27%"}, {"frequency_cm-1": 102, "symmetry": "A2", "relative_intensity": null, "raman_active": true, "kinetic_energy": "Sn 59%, S 34%"}, {"frequency_cm-1": 106, "symmetry": "B2 (∥ b)", "relative_intensity": 7, "raman_active": true, "kinetic_energy": "Sn 62%, S 31%"}, {"frequency_cm-1": 118, "symmetry": "B1 (∥ a)", "relative_intensity": 5, "raman_active": true, "kinetic_energy": "S 64%, Sn 23%"}, {"frequency_cm-1": 147, "symmetry": "B2 (∥ b)", "relative_intensity": 0, "raman_active": true, "kinetic_energy": "S 83%, B 16%"}, {"frequency_cm-1": 167, "symmetry": "A1 (∥ c)", "relative_intensity": 3, "raman_active": true, "kinetic_energy": "S 87%"}, {"frequency_cm-1": 173, "symmetry": "A2", "relative_intensity": null, "raman_active": true, "kinetic_energy": "S 84%"}, {"frequency_cm-1": 176, "symmetry": "B1 (∥ a)", "relative_intensity": 11, "raman_active": true, "kinetic_energy": "S 97%"}, {"frequency_cm-1": 184, "symmetry": "B2 (∥ b)", "relative_intensity": 0, "raman_active": true, "kinetic_energy": "S 83%"}, {"frequency_cm-1": 188, "symmetry": "A2", "relative_intensity": null, "raman_active": true, "kinetic_energy": "S 89%"}, {"frequency_cm-1": 189, "symmetry": "A1 (∥ c)", "relative_intensity": 3, "raman_active": true, "kinetic_energy": "S 90%"}, {"frequency_cm-1": 213, "symmetry": "B2 (∥ b)", "relative_intensity": 0, "raman_active": true, "kinetic_energy": "S 93%"}, {"frequency_cm-1": 218, "symmetry": "A2", "relative_intensity": null, "raman_active": true, "kinetic_energy": "S 93%"}, {"frequency_cm-1": 223, "symmetry": "A1 (∥ c)", "relative_intensity": 3, "raman_active": true, "kinetic_energy": "S 87%"}, {"frequency_cm-1": 224, "symmetry": "B1 (∥ a)", "relative_intensity": 0, "raman_active": true, "kinetic_energy": "S 87%"}, {"frequency_cm-1": 249, "symmetry": "A1 (∥ c)", "relative_intensity": 0, "raman_active": true, "kinetic_energy": "S 96%"}, {"frequency_cm-1": 251, "symmetry": "A2", "relative_intensity": null, "raman_active": true, "kinetic_energy": "S 84%, B 16%"}, {"frequency_cm-1": 260, "symmetry": "A1 (∥ c)", "relative_intensity": 0, "raman_active": true, "kinetic_energy": "S 95%"}, {"frequency_cm-1": 261, "symmetry": "B2 (∥ b)", "relative_intensity": 8, "raman_active": true, "kinetic_energy": "S 94%"}, {"frequency_cm-1": 261, "symmetry": "B2 (∥ b)", "relative_intensity": 0, "raman_active": true, "kinetic_energy": "S 96%"}, {"frequency_cm-1": 264, "symmetry": "B1 (∥ a)", "relative_intensity": 0, "raman_active": true, "kinetic_energy": "S 95%"}, {"frequency_cm-1": 287, "symmetry": "A2", "relative_intensity": null, "raman_active": true, "kinetic_energy": "S 93%"}, {"frequency_cm-1": 298, "symmetry": "B2 (∥ b)", "relative_intensity": 3, "raman_active": true, "kinetic_energy": "S 96%"}, {"frequency_cm-1": 309, "symmetry": "A1 (∥ c)", "relative_intensity": 1, "raman_active": true, "kinetic_energy": "S 90%"}, {"frequency_cm-1": 310, "symmetry": "B1 (∥ a)", "relative_intensity": 0, "raman_active": true, "kinetic_energy": "S 86%"}, {"frequency_cm-1": 317, "symmetry": "A1 (∥ c)", "relative_intensity": 1, "raman_active": true, "kinetic_energy": "S 88%"}, {"frequency_cm-1": 324, "symmetry": "A2", "relative_intensity": null, "raman_active": true, "kinetic_energy": "S 89%"}, {"frequency_cm-1": 339, "symmetry": "B1 (∥ a)", "relative_intensity": 0, "raman_active": true, "kinetic_energy": "S 91%"}, {"frequency_cm-1": 340, "symmetry": "B2 (∥ b)", "relative_intensity": 2, "raman_active": true, "kinetic_energy": "S 91%"}, {"frequency_cm-1": 346, "symmetry": "A2", "relative_intensity": null, "raman_active": true, "kinetic_energy": "S 86%"}, {"frequency_cm-1": 352, "symmetry": "A1 (∥ c)", "relative_intensity": 0, "raman_active": true, "kinetic_energy": "S 88%"}, {"frequency_cm-1": 361, "symmetry": "B1 (∥ a)", "relative_intensity": 0, "raman_active": true, "kinetic_energy": "S 88%"}, {"frequency_cm-1": 382, "symmetry": "A2", "relative_intensity": null, "raman_active": true, "kinetic_energy": "S 88%"}, {"frequency_cm-1": 386, "symmetry": "A1 (∥ c)", "relative_intensity": 0, "raman_active": true, "kinetic_energy": "S 87%"}, {"frequency_cm-1": 388, "symmetry": "B2 (∥ b)", "relative_intensity": 0, "raman_active": true, "kinetic_energy": "S 87%"}, {"frequency_cm-1": 406, "symmetry": "B1 (∥ a)", "relative_intensity": 0, "raman_active": true, "kinetic_energy": "S 93%"}, {"frequency_cm-1": 410, "symmetry": "B2 (∥ b)", "relative_intensity": 0, "raman_active": true, "kinetic_energy": "S 94%"}, {"frequency_cm-1": 430, "symmetry": "A1 (∥ c)", "relative_intensity": 0, "raman_active": true, "kinetic_energy": "S 95%"}, {"frequency_cm-1": 434, "symmetry": "A2", "relative_intensity": null, "raman_active": true, "kinetic_energy": "S 97%"}, {"frequency_cm-1": 435, "symmetry": "B2 (∥ b)", "relative_intensity": 0, "raman_active": true, "kinetic_energy": "S 97%"}, {"frequency_cm-1": 436, "symmetry": "B1 (∥ a)", "relative_intensity": 0, "raman_active": true, "kinetic_energy": "S 99%"}, {"frequency_cm-1": 561, "symmetry": "B1 (∥ a)", "relative_intensity": 4, "raman_active": true, "kinetic_energy": "B 88%", "motion": "stretches B–S"}, {"frequency_cm-1": 562, "symmetry": "A2", "relative_intensity": null, "raman_active": true, "kinetic_energy": "B 78%, S 22%", "motion": "stretches B–S"}, {"frequency_cm-1": 563, "symmetry": "A1 (∥ c)", "relative_intensity": 30, "raman_active": true, "kinetic_energy": "B 77%, S 23%", "motion": "stretches B–S"}, {"frequency_cm-1": 566, "symmetry": "B2 (∥ b)", "relative_intensity": 0, "raman_active": true, "kinetic_energy": "B 87%", "motion": "stretches B–S"}, {"frequency_cm-1": 582, "symmetry": "B1 (∥ a)", "relative_intensity": 38, "raman_active": true, "kinetic_energy": "B 81%, S 19%", "motion": "stretches B–S"}, {"frequency_cm-1": 595, "symmetry": "A2", "relative_intensity": null, "raman_active": true, "kinetic_energy": "B 86%", "motion": "stretches B–S"}, {"frequency_cm-1": 604, "symmetry": "B2 (∥ b)", "relative_intensity": 6, "raman_active": true, "kinetic_energy": "B 87%", "motion": "stretches B–S"}, {"frequency_cm-1": 610, "symmetry": "A1 (∥ c)", "relative_intensity": 10, "raman_active": true, "kinetic_energy": "B 83%, S 17%", "motion": "stretches B–S"}, {"frequency_cm-1": 612, "symmetry": "A2", "relative_intensity": null, "raman_active": true, "kinetic_energy": "B 76%, S 24%", "motion": "stretches B–S"}, {"frequency_cm-1": 630, "symmetry": "B1 (∥ a)", "relative_intensity": 1, "raman_active": true, "kinetic_energy": "B 80%, S 20%", "motion": "stretches B–S"}, {"frequency_cm-1": 637, "symmetry": "A1 (∥ c)", "relative_intensity": 5, "raman_active": true, "kinetic_energy": "B 82%, S 18%", "motion": "stretches B–S"}, {"frequency_cm-1": 646, "symmetry": "A2", "relative_intensity": null, "raman_active": true, "kinetic_energy": "B 84%, S 16%", "motion": "stretches B–S"}, {"frequency_cm-1": 652, "symmetry": "B2 (∥ b)", "relative_intensity": 47, "raman_active": true, "kinetic_energy": "B 77%, S 23%", "motion": "stretches B–S"}, {"frequency_cm-1": 661, "symmetry": "B1 (∥ a)", "relative_intensity": 0, "raman_active": true, "kinetic_energy": "B 86%", "motion": "stretches B–S"}, {"frequency_cm-1": 666, "symmetry": "A1 (∥ c)", "relative_intensity": 32, "raman_active": true, "kinetic_energy": "B 85%", "motion": "stretches B–S"}, {"frequency_cm-1": 690, "symmetry": "B2 (∥ b)", "relative_intensity": 2, "raman_active": true, "kinetic_energy": "B 89%", "motion": "stretches B–S"}, {"frequency_cm-1": 697, "symmetry": "A2", "relative_intensity": null, "raman_active": true, "kinetic_energy": "B 84%, S 16%", "motion": "stretches B–S"}, {"frequency_cm-1": 697, "symmetry": "A1 (∥ c)", "relative_intensity": 19, "raman_active": true, "kinetic_energy": "B 85%", "motion": "stretches B–S"}, {"frequency_cm-1": 709, "symmetry": "B2 (∥ b)", "relative_intensity": 56, "raman_active": true, "kinetic_energy": "B 87%", "motion": "stretches B–S"}, {"frequency_cm-1": 712, "symmetry": "B1 (∥ a)", "relative_intensity": 1, "raman_active": true, "kinetic_energy": "B 86%", "motion": "stretches B–S"}, {"frequency_cm-1": 739, "symmetry": "A1 (∥ c)", "relative_intensity": 0, "raman_active": true, "kinetic_energy": "B 85%", "motion": "stretches B–S"}, {"frequency_cm-1": 739, "symmetry": "B1 (∥ a)", "relative_intensity": 100, "raman_active": true, "kinetic_energy": "B 84%, S 16%", "motion": "stretches B–S"}, {"frequency_cm-1": 739, "symmetry": "A2", "relative_intensity": null, "raman_active": true, "kinetic_energy": "B 86%", "motion": "stretches B–S"}, {"frequency_cm-1": 773, "symmetry": "B2 (∥ b)", "relative_intensity": 0, "raman_active": true, "kinetic_energy": "B 83%, S 17%", "motion": "stretches B–S"}]}, "ground_state": {"method": "r²SCAN", "program": "dft", "energy_above_hull_meV_per_atom": 16, "magnetic_order": "none"}, "notes_on_the_results": {"notes": ["The Born charges, as means over directions and each element's atoms, are 3.44 for Sn, 1.68 for B and −1.45 for S. A line's dipole needn't follow from the mean Born charges, since their principal values run from 2.61 to 3.96 for Sn, from 1.08 to 2.21 for B and from −2.31 to −0.64 for S."]}, "run_times": {"this_property": ["r²SCAN DFPT Γ-point phonons, permittivity and Born charges with their ground state (24 atoms, 36 k-points, further k-points of its own for the field's response): 2.0 min on 16 vCPUs (Intel Xeon)."]}}